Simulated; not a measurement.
{"formula": "Sr2IrGa6", "space_group": "P-3m1", "property": "orbital make-up of the electronic states", "method": {"name": "r²SCAN, with Löwdin's projections of the states", "program": "our DFT code", "known_error": "In our tests on 61 crystals, our DFT code and VASP agreed within 0.05 eV on a centre and 1 point on a share nine times in ten, but another choice of orbitals often changes a share by 10 to 60% of itself, and typically moves a centre by 0.1 eV, or by 0.3 for an early metal's d and 0.7 for a metal's p."}, "notes": ["Our DFT code projects the states on free atoms' orbitals, made orthogonal by Löwdin's method, and our own script averages over energy, so counts and shares are approximate.", "A shell's centre is the mean energy of the middle 80% of its filled states, over all its element's atoms, and its marks are the means around their 10% and 90% points. Its count includes its share of the bonds, so a formally empty shell has one too.", "Energies are from the Fermi level, and states are counted down to −12 eV, or −17 for Ga 4s and Ga 4p. A shell may have gaps between its marks, so its centre is a mean and needn't be a level. Weight in a distant band can pull a mark far out, and the centre too.", "Densities of states are of both spins, and are converged to about 5%, except beside narrow peaks and in dips. Those at the Fermi level are averaged over about 0.1 eV, so beside a steep edge they take in its tail.", "The rest of the states lies in shells that aren't named, such as most elements' outer s, or in no orbital, as between the atoms. Most metals' empty p shells aren't projected on, so their neighbours' counts and shares take in part of that weight.", "The empty d shell of Sr is projected on for the shares, and not for the counts.", "The d shell of Sr is wide enough to take in part of the neighbours' states, so its weight at the Fermi level can be too high.", "These states are calculated without spin–orbit coupling, which would split Ir 5d."], "values": {"filled_shells": {"Ir 5d": {"electrons_per_atom": 8.1, "centre_eV": -2.73, "lower_mark_eV": -4.6, "upper_mark_eV": -1.2}, "Ga 4s": {"electrons_per_atom": 1.2, "centre_eV": -6.23, "lower_mark_eV": -9.6, "upper_mark_eV": -2.4}, "Ga 4p": {"electrons_per_atom": 2.2, "centre_eV": -3.14, "lower_mark_eV": -7.8, "upper_mark_eV": -0.6}}, "states_at_the_fermi_level_per_eV_per_atom": 0.32, "mean_states_per_eV_per_atom_in_ranges_from_the_fermi_level": {"−1.5 to 0 eV": 0.43, "−0.3 to 0 eV": 0.29, "0 to 0.3 eV": 0.45, "0 to 1.5 eV": 0.4}, "shares_at_the_fermi_level_percent": {"Ga 4p": 56, "Sr 4d": 15, "Ir 5d": 15, "Ga 4s": 10, "the rest": 4}, "states_at_the_fermi_level_per_eV_per_atom_of_its_element": {"Sr 4d": 0.22, "Ir 5d": 0.42, "Ga 4s": 0.049, "Ga 4p": 0.27}}, "structure": {"cell": {"a": 5.988, "c": 5.853}, "sites": [["Sr", "2d", "1/3", "2/3", 0.1568], ["Ir", "1a", 0, 0, 0], ["Ga", "6i", 0.1672, 0.8328, 0.672]], "relaxed_in": "r²SCAN", "starting_structure": "a calculated one from the Alexandria database"}, "ground_state": {"method": "r²SCAN", "program": "our DFT code", "energy_above_hull_meV_per_atom": 98, "magnetic_order": "none"}, "notes_on_the_results": {"notes": ["Within 1.5 eV of the Fermi level the density of states, per eV and atom and averaged over about 0.1 eV, is highest (0.56) at −1.00 eV. Within 1.5 eV of the Fermi level it is lowest (0.23) at the upper end of that range."]}, "run_times": {"this_property": ["Our DFT code, r²SCAN single point with density of states, 2 runs (9 atoms, 294 k-points, 1,859-point k-mesh for the density of states): 16 to 29 s each on 16 vCPUs.", "Of these, the runs added for the analysis of the shells (methods run: r²SCAN) used 4.3 vCPU-minutes.", "Of these, the runs added for the analysis of the Fermi level (methods run: r²SCAN) used 7.7 vCPU-minutes.", "A calculation may also rest on runs that weren't added for it."]}}